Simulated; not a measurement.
{"formula": "ThSn2F8", "space_group": "C2/m", "property": "refractive index and optical absorption", "method": {"name": "r²SCAN+rVV10 by independent particles, moved to HSE06's gap, without excitons, local fields, phonons or spin–orbit coupling", "program": "dft", "known_error": "In our tests on 54 crystals with direct gaps over 1.2 eV, it missed the refractive index measured below the gap by 3% on average, while Abbe numbers were about a quarter too high, and absorption near the edge was often only half the measured."}, "notes": ["Local fields would lower the index and the absorption most for light polarised perpendicular to its layers. In our tests on four layered semiconductors, that index less the one within the layers was 0.2 to 0.6 too high, so a large birefringence may be half the real one, and a small one many times too small or of the wrong sign.", "The onsets rest on HSE06's gap, which is too narrow in such halides, and leave out excitons, which lower a real edge and so take back part of that error. In our tests on five, that gap lay from 1.5 eV under the measured edge of absorption to 0.3 above it.", "Coordinates of k are in the reciprocal axes of the conventional cell.", "The remaining notes are on the crystal's structure and ground state.", "The gap of a halide in r²SCAN+rVV10 is typically 25 to 35% too narrow, by our tests."], "structure": {"cell": {"a": 14.84, "b": 4.057, "c": 5.8, "beta": 112.62}, "sites": [["Th", "2a", 0, 0, 0], ["Sn", "4i", 0.3139, 0, 0.3333], ["F", "4i", 0.0986, 0, 0.4196], ["F", "4i", 0.152, 0, 0.9868], ["F", "4i", 0.2853, 0, 0.6715], ["F", "4i", 0.4864, 0, 0.1986]], "relaxed_in": "r²SCAN+rVV10", "starting_structure": "a calculated one from the Alexandria database"}, "values": {"refractive_index_at_long_wavelengths": 1.79, "electronic_permittivity": 3.2, "refractive_index_at_589_nm": 1.82, "refractive_index_at_589_nm_by_polarisation": {"at 33° from a": 1.8, "along b": 1.83, "at 56° from c": 1.83}, "birefringence_at_long_wavelengths": 0.025, "birefringence_at_589_nm": 0.029, "abbe_number": 35, "onset_of_direct_absorption_at_1_per_μm_eV": 5.76, "onset_above_band_gap_eV": 0.22, "onset_of_direct_absorption_at_10_per_μm_eV": 5.88, "direct_absorption_at_589_nm_per_μm": 0, "efficiency_of_an_ideal_solar_cell_0.5_μm_thick_by_direct_absorption_percent": 0.0}, "ground_state": {"method": "r²SCAN+rVV10", "program": "dft", "energy_above_hull_meV_per_atom": 43, "magnetic_order": "none"}, "notes_on_the_results": {"notes": ["Every transition is moved up by 0.85 eV, which makes the least direct gap 5.76 eV, as in HSE06. The band gap in HSE06 is 5.53 eV, and without phonons nothing is absorbed between the two.", "The transition across r²SCAN+rVV10's least direct gap, at a point near k = (1.29, 0, −0.38), is allowed: its Kane energy 2|p|²/m is 1.24 eV, as a mean over polarisations.", "The polarisations' onsets lie close together: their spread, from where one reaches 1 per μm to where all do, is 0.08 eV.", "Up to 13 eV, the mean ε₂, smoothed by 0.1 eV, has peaks of 5.5 at 6.3 eV, 3.8 at 9.0 eV and 2.7 at 11.3 eV."]}, "run_times": {"this_property": ["HSE06 single point with band energies (11 atoms, 36 k-points, bands at 8 k-points): 17 s on 16 vCPUs (Intel Xeon).", "r²SCAN+rVV10 single point with independent-particle optics (11 atoms, 120 k-points, 60-point k-mesh for the optics, 95 bands, k·p interpolation between the k-points): 60 s on 4 vCPUs (Intel Xeon).", "r²SCAN+rVV10 single point with independent-particle optics (11 atoms, 120 k-points, 1 k-point for the optics, 34 empty bands): 26 s on 4 vCPUs (Intel Xeon).", "Together these used 10 vCPU-minutes."]}}